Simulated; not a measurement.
{"formula": "Gd3Ga5O12", "space_group": "Ia-3d", "property": "relaxed structure and ground state", "method": {"name": "r²SCAN", "program": "dft", "in_general": "The crystal is relaxed with density functional theory in a plane-wave PAW code, using r²SCAN, a meta-GGA functional, with spin. DFT starts from a learned potential's guess (PET-MAD or PET-OMat) where that lies near the starting structure, and from the starting structure too where the guess goes far. A few collinear magnetic orders are tried wherever a moment survives, and the relaxation keeps the starting symmetry unless such an order lowers it. All this is at 0 K, for perfectly ordered crystals, without zero-point energy, spin–orbit coupling, a Hubbard U or long-range dispersion forces."}, "structure": {"cell": {"a": 12.376}, "sites": [["Gd", "24c", 0.125, 0, 0.25], ["Ga", "16a", 0, 0, 0], ["Ga", "24d", 0.375, 0, 0.25], ["O", "96h", 0.0287, 0.0539, 0.6493]], "relaxed_in": "r²SCAN", "starting_structure": "a measured one from the Crystallography Open Database", "before_relaxation": {"space_group": "Ia-3d", "cell": {"a": 12.383}, "sites": [["Gd", "24c", 0.125, 0, 0.25], ["Ga", "16a", 0, 0, 0], ["Ga", "24d", 0.375, 0, 0.25], ["O", "96h", 0.0289, 0.0542, 0.6494]]}}, "values": {"volume_Å3_per_atom": 11.85, "density_g_per_cm3": 7.1, "formation_energy_eV_per_atom": -2.769, "cohesive_energy_eV_per_atom": 5.79, "band_gap_eV": 4.05, "least_direct_gap_eV": 4.05, "magnetic_order": "antiferromagnetic", "net_spin_moment_μB_per_formula_unit": 0.0, "largest_atomic_spin_moment_μB": 6.88}, "measured": ["Measured at an unlisted temperature: a = 12.383 Å (Sawada, Journal of Solid State Chemistry, 1997; COD 9013458). The relaxed volume is 0.2% smaller. In the measured cell, the relaxed fractional coordinates put every atom within 0.01 Å of its measured place."], "notes_on_the_results": {"notes": ["Relaxed Gd₃Ga₅O₁₂: space group Ia-3d, 80 atoms in the primitive cell, 11.85 Å³ per atom, 7.10 g/cm³", "Neighbours: Gd has 8 O (4 at 2.37 and 4 at 2.47 Å). Ga1 has 6 O at 2.00 Å [GaO₆ octahedron, angles 85 to 95°]. Ga2 has 4 O at 1.85 Å [GaO₄ tetrahedron, angles 100 to 115°]. O has 2 Ga at 1.85 and 2.00 Å (128° apart) and 2 Gd at 2.37 and 2.47 Å. The shortest Gd–Ga distance is 3.09 Å, Ga–Ga 3.46 Å and Gd–Gd 3.79 Å.", "Formation energy: −2.769 eV per atom, from ferromagnetic hcp Gd (space group P6_3/mmc), α-Ga (space group Cmce) and O₂ molecules.", "Magnetism: undecided, since the lowest states are too close to rank with confidence. One has a net moment of 7.0 μB per formula unit, and the results here are for another, which is antiferromagnetic, with no net moment. Spins are opposed in 2/3 of the Gd–Gd pairs at 3.79 Å. The moments within atomic spheres, whose radii are about 0.4 of each atom's shortest bond and so grow with it, are Gd ±6.88 μB.", "This is the lowest state found from 23 collinear starts. On the structure relaxed from parallel spins, rougher runs with fewer k-points give the states these energies in meV per Gd, by the share of Gd–Gd pairs that are opposed: 2/3 at 3.79 Å, half at 5.79 Å and 5/6 at 6.19 Å, −0.6; this order (2/3 at 3.79 Å, 1/3 at 5.79 Å and 2/3 at 6.19 Å), −0.6; 2/3 at 3.79 Å, 1/3 at 5.79 Å and all at 6.19 Å, −0.6; 2/3 at 3.79 Å, 2/3 at 5.79 Å and none at 6.19 Å, −0.6; parallel, 0. With the full k-points, and relaxed only where that promised a gain, this state lies 0.6 meV per Gd below parallel spins. Relaxing this order promised next to no gain, so its structure is the one to which the parallel start relaxed. The gap depends on the order: in r²SCAN and on the same k-points, the other state, with a net moment of 7.0 μB per formula unit, has a gap that is 0.07 eV narrower. In the rougher runs, an opposed order at −0.6 meV per Gd has a gap in r²SCAN that is 0.14 eV wider than parallel spins'. The list leaves out further states, from −0.6 up.", "Band gap (r²SCAN): 4.05 eV, direct, at Γ."]}, "run_times": {"this_calculation": ["The learned potential PET-OMat, first guess at the structure, which DFT may not use (80 atoms): 6 s on 4 vCPUs (AMD EPYC).", "r²SCAN single point, 29 runs (spin-polarised): from 44 s (80 atoms, 2×2×2 k-mesh, light settings) to 6.0 min (80 atoms, 4×4×4 k-mesh) on 16 vCPUs, summing to 61 min.", "r²SCAN relaxation (80 atoms, 3×3×3 k-mesh, spin-polarised, 5 steps): 4.8 min on 16 vCPUs (Intel Xeon).", "r²SCAN single point with band energies, 2 runs (80 atoms, 4×4×4 k-mesh, spin-polarised): 8.2 min (bands at 4 k-points) and 8.3 min (bands at 14 k-points) on 16 vCPUs.", "Together these used 22 vCPU-hours."]}}